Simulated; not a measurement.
{"formula": "Ba2WO5", "space_group": "Pnma", "property": "shifts of the vibrations at Γ with pressure", "method": {"name": "harmonic modes at Γ, from force constants by perturbation theory in r²SCAN, in cells with 2% less and more volume, with the shape and atoms relaxed", "program": "The DFT code, with our own scripts for the modes and their slopes", "known_error": "In our tests on 14 insulators without moments, half of 62 measured slopes, all under 10 cm⁻¹ per GPa, were met within 0.4, and nine in ten within 1.1."}, "notes": ["A Grüneisen parameter is −d ln ν/d ln V, and a slope is that times the frequency over the bulk modulus, both at zero pressure and 0 K.", "Under 50 cm⁻¹ neither a Grüneisen parameter nor a slope counts as a value, since a small error in the forces can change them much.", "In our tests, two codes' Grüneisen parameters differed by up to 0.15 for lines above 170 cm⁻¹, and mostly by up to 0.4 for those from 90 to 150, and none under 90 was compared. For a line near 90 cm⁻¹ that pressure softens fast, they were −5.9 and −4.4.", "Polar modes are taken at their transverse frequencies.", "The values leave out spin–orbit coupling.", "The remaining notes are on the crystal's structure and ground state.", "In a wide-gap oxide of Ti, V, Nb, Ta, Mo or W, the gap in r²SCAN is typically 0 to 15% below the measured edge of absorption, by our tests."], "caution": "Some of these results are doubtful; see the notes after them.", "structure": {"cell": {"a": 7.422, "b": 5.736, "c": 11.533}, "sites": [["Ba", "4c", 0.0218, 0.25, 0.2144], ["Ba", "4c", 0.3229, 0.25, 0.9157], ["W", "4c", 0.322, 0.25, 0.5657], ["O", "4a", 0, 0, 0], ["O", "4c", 0.225, 0.25, 0.4092], ["O", "4c", 0.4734, 0.25, 0.6947], ["O", "8d", 0.1768, 0.0104, 0.6143]], "relaxed_in": "r²SCAN", "starting_structure": "a calculated one from the Materials Project"}, "values": {"highest_mode_slope_cm-1_per_GPa": 4.8, "highest_mode_gruneisen_parameter": 0.5, "least_gruneisen_parameter_of_modes_from_50_cm-1": 0.04, "modes": [{"frequency_cm-1": 35, "symmetry": "B2u", "allowed_in": "infrared", "gruneisen_parameter": null, "slope_cm-1_per_GPa": null, "kinetic_energy_and_motion": "O 84%; stretches W–O"}, {"frequency_cm-1": 41, "symmetry": "B2g", "allowed_in": "Raman", "gruneisen_parameter": null, "slope_cm-1_per_GPa": null, "kinetic_energy_and_motion": "Ba 58%, O 21%, W 21%"}, {"frequency_cm-1": 48, "symmetry": "B1u", "allowed_in": "infrared", "gruneisen_parameter": null, "slope_cm-1_per_GPa": null, "kinetic_energy_and_motion": "Ba 62%, W 30%"}, {"frequency_cm-1": 54, "symmetry": "Au", "allowed_in": "neither Raman nor infrared", "gruneisen_parameter": 4.7, "slope_cm-1_per_GPa": 2.9, "kinetic_energy_and_motion": "W 48%, Ba 42%"}, {"frequency_cm-1": 55, "symmetry": "Ag", "allowed_in": "Raman", "gruneisen_parameter": 2.5, "slope_cm-1_per_GPa": 1.5, "kinetic_energy_and_motion": "Ba 79%"}, {"frequency_cm-1": 65, "symmetry": "Au", "allowed_in": "neither Raman nor infrared", "gruneisen_parameter": 25.6, "slope_cm-1_per_GPa": 18.7, "kinetic_energy_and_motion": "O 92%; stretches W–O"}, {"frequency_cm-1": 69, "symmetry": "B3u", "allowed_in": "infrared", "gruneisen_parameter": 4.1, "slope_cm-1_per_GPa": 3.1, "kinetic_energy_and_motion": "Ba 95%"}, {"frequency_cm-1": 71, "symmetry": "B3g", "allowed_in": "Raman", "gruneisen_parameter": 3.5, "slope_cm-1_per_GPa": 2.8, "kinetic_energy_and_motion": "Ba 79%, W 17%"}, {"frequency_cm-1": 73, "symmetry": "Ag", "allowed_in": "Raman", "gruneisen_parameter": 4.3, "slope_cm-1_per_GPa": 3.6, "kinetic_energy_and_motion": "Ba 96%"}, {"frequency_cm-1": 80, "symmetry": "B2g", "allowed_in": "Raman", "gruneisen_parameter": 3.8, "slope_cm-1_per_GPa": 3.4, "kinetic_energy_and_motion": "Ba 84%"}, {"frequency_cm-1": 81, "symmetry": "B3u", "allowed_in": "infrared", "gruneisen_parameter": 2.8, "slope_cm-1_per_GPa": 2.5, "kinetic_energy_and_motion": "Ba 79%"}, {"frequency_cm-1": 81, "symmetry": "B1g", "allowed_in": "Raman", "gruneisen_parameter": 2.0, "slope_cm-1_per_GPa": 1.8, "kinetic_energy_and_motion": "Ba 82%"}, {"frequency_cm-1": 86, "symmetry": "Au", "allowed_in": "neither Raman nor infrared", "gruneisen_parameter": 2.8, "slope_cm-1_per_GPa": 2.7, "kinetic_energy_and_motion": "Ba 81%, O 18%"}, {"frequency_cm-1": 90, "symmetry": "B1g", "allowed_in": "Raman", "gruneisen_parameter": 2.4, "slope_cm-1_per_GPa": 2.4, "kinetic_energy_and_motion": "Ba 77%, W 17%"}, {"frequency_cm-1": 92, "symmetry": "B1u", "allowed_in": "infrared", "gruneisen_parameter": 4.1, "slope_cm-1_per_GPa": 4.2, "kinetic_energy_and_motion": "Ba 41%, W 41%, O 17%"}, {"frequency_cm-1": 99, "symmetry": "Ag", "allowed_in": "Raman", "gruneisen_parameter": 1.4, "slope_cm-1_per_GPa": 1.6, "kinetic_energy_and_motion": "Ba 91%"}, {"frequency_cm-1": 100, "symmetry": "B3u", "allowed_in": "infrared", "gruneisen_parameter": 3.4, "slope_cm-1_per_GPa": 3.8, "kinetic_energy_and_motion": "Ba 77%"}, {"frequency_cm-1": 100, "symmetry": "Ag", "allowed_in": "Raman", "gruneisen_parameter": 1.4, "slope_cm-1_per_GPa": 1.6, "kinetic_energy_and_motion": "Ba 79%, W 16%"}, {"frequency_cm-1": 104, "symmetry": "B3g", "allowed_in": "Raman", "gruneisen_parameter": 2.2, "slope_cm-1_per_GPa": 2.6, "kinetic_energy_and_motion": "Ba 93%"}, {"frequency_cm-1": 107, "symmetry": "B2u", "allowed_in": "infrared", "gruneisen_parameter": 4.5, "slope_cm-1_per_GPa": 5.5, "kinetic_energy_and_motion": "O 87%"}, {"frequency_cm-1": 108, "symmetry": "B1u", "allowed_in": "infrared", "gruneisen_parameter": 2.6, "slope_cm-1_per_GPa": 3.1, "kinetic_energy_and_motion": "Ba 91%"}, {"frequency_cm-1": 109, "symmetry": "Au", "allowed_in": "neither Raman nor infrared", "gruneisen_parameter": 4.6, "slope_cm-1_per_GPa": 5.6, "kinetic_energy_and_motion": "O 78%, Ba 20%"}, {"frequency_cm-1": 111, "symmetry": "B3u", "allowed_in": "infrared", "gruneisen_parameter": 2.7, "slope_cm-1_per_GPa": 3.4, "kinetic_energy_and_motion": "Ba 58%, W 28%"}, {"frequency_cm-1": 114, "symmetry": "B2u", "allowed_in": "infrared", "gruneisen_parameter": 2.0, "slope_cm-1_per_GPa": 2.6, "kinetic_energy_and_motion": "Ba 63%, O 29%"}, {"frequency_cm-1": 117, "symmetry": "B2g", "allowed_in": "Raman", "gruneisen_parameter": 1.5, "slope_cm-1_per_GPa": 2.0, "kinetic_energy_and_motion": "Ba 66%, W 25%"}, {"frequency_cm-1": 123, "symmetry": "B1u", "allowed_in": "infrared", "gruneisen_parameter": 2.0, "slope_cm-1_per_GPa": 2.8, "kinetic_energy_and_motion": "Ba 66%, W 22%"}, {"frequency_cm-1": 123, "symmetry": "B2u", "allowed_in": "infrared", "gruneisen_parameter": 2.8, "slope_cm-1_per_GPa": 3.9, "kinetic_energy_and_motion": "Ba 53%, W 34%"}, {"frequency_cm-1": 125, "symmetry": "Au", "allowed_in": "neither Raman nor infrared", "gruneisen_parameter": 2.2, "slope_cm-1_per_GPa": 3.1, "kinetic_energy_and_motion": "Ba 50%, W 35%, O 15%"}, {"frequency_cm-1": 125, "symmetry": "B3u", "allowed_in": "infrared", "gruneisen_parameter": 1.1, "slope_cm-1_per_GPa": 1.6, "kinetic_energy_and_motion": "W 57%, Ba 26%, O 16%"}, {"frequency_cm-1": 131, "symmetry": "B2g", "allowed_in": "Raman", "gruneisen_parameter": 2.1, "slope_cm-1_per_GPa": 3.1, "kinetic_energy_and_motion": "Ba 66%, W 21%"}, {"frequency_cm-1": 133, "symmetry": "Ag", "allowed_in": "Raman", "gruneisen_parameter": 1.8, "slope_cm-1_per_GPa": 2.7, "kinetic_energy_and_motion": "W 42%, O 31%, Ba 27%"}, {"frequency_cm-1": 136, "symmetry": "B1u", "allowed_in": "infrared", "gruneisen_parameter": 2.3, "slope_cm-1_per_GPa": 3.5, "kinetic_energy_and_motion": "Ba 71%, O 16%"}, {"frequency_cm-1": 141, "symmetry": "B2g", "allowed_in": "Raman", "gruneisen_parameter": 1.6, "slope_cm-1_per_GPa": 2.6, "kinetic_energy_and_motion": "Ba 85%"}, {"frequency_cm-1": 146, "symmetry": "B3g", "allowed_in": "Raman", "gruneisen_parameter": 2.1, "slope_cm-1_per_GPa": 3.5, "kinetic_energy_and_motion": "O 42%, W 35%, Ba 23%"}, {"frequency_cm-1": 147, "symmetry": "B2u", "allowed_in": "infrared", "gruneisen_parameter": 1.8, "slope_cm-1_per_GPa": 3.0, "kinetic_energy_and_motion": "O 81%"}, {"frequency_cm-1": 150, "symmetry": "B1g", "allowed_in": "Raman", "gruneisen_parameter": 2.3, "slope_cm-1_per_GPa": 3.9, "kinetic_energy_and_motion": "O 41%, Ba 32%, W 27%"}, {"frequency_cm-1": 156, "symmetry": "B3u", "allowed_in": "infrared", "gruneisen_parameter": 2.7, "slope_cm-1_per_GPa": 4.7, "kinetic_energy_and_motion": "O 89%"}, {"frequency_cm-1": 158, "symmetry": "B1u", "allowed_in": "infrared", "gruneisen_parameter": 2.1, "slope_cm-1_per_GPa": 3.8, "kinetic_energy_and_motion": "O 88%"}, {"frequency_cm-1": 169, "symmetry": "B1g", "allowed_in": "Raman", "gruneisen_parameter": 1.2, "slope_cm-1_per_GPa": 2.3, "kinetic_energy_and_motion": "O 86%"}, {"frequency_cm-1": 170, "symmetry": "Au", "allowed_in": "neither Raman nor infrared", "gruneisen_parameter": 2.18, "slope_cm-1_per_GPa": 4.2, "kinetic_energy_and_motion": "O 95%"}, {"frequency_cm-1": 176, "symmetry": "Ag", "allowed_in": "Raman", "gruneisen_parameter": 1.65, "slope_cm-1_per_GPa": 3.3, "kinetic_energy_and_motion": "W 59%, Ba 26%, O 15%"}, {"frequency_cm-1": 177, "symmetry": "B2g", "allowed_in": "Raman", "gruneisen_parameter": 1.42, "slope_cm-1_per_GPa": 2.8, "kinetic_energy_and_motion": "W 50%, Ba 35%"}, {"frequency_cm-1": 183, "symmetry": "B3g", "allowed_in": "Raman", "gruneisen_parameter": 1.7, "slope_cm-1_per_GPa": 3.5, "kinetic_energy_and_motion": "O 82%, W 15%"}, {"frequency_cm-1": 227, "symmetry": "B3g", "allowed_in": "Raman", "gruneisen_parameter": 0.77, "slope_cm-1_per_GPa": 2.0, "kinetic_energy_and_motion": "O 99%"}, {"frequency_cm-1": 227, "symmetry": "Au", "allowed_in": "neither Raman nor infrared", "gruneisen_parameter": 1.0, "slope_cm-1_per_GPa": 2.5, "kinetic_energy_and_motion": "O 100%"}, {"frequency_cm-1": 232, "symmetry": "B2u", "allowed_in": "infrared", "gruneisen_parameter": 1.18, "slope_cm-1_per_GPa": 3.1, "kinetic_energy_and_motion": "O 100%"}, {"frequency_cm-1": 245, "symmetry": "B1g", "allowed_in": "Raman", "gruneisen_parameter": 1.21, "slope_cm-1_per_GPa": 3.3, "kinetic_energy_and_motion": "O 98%"}, {"frequency_cm-1": 255, "symmetry": "B2g", "allowed_in": "Raman", "gruneisen_parameter": 0.52, "slope_cm-1_per_GPa": 1.5, "kinetic_energy_and_motion": "O 61%, W 36%"}, {"frequency_cm-1": 261, "symmetry": "Ag", "allowed_in": "Raman", "gruneisen_parameter": 0.63, "slope_cm-1_per_GPa": 1.8, "kinetic_energy_and_motion": "O 70%, W 28%"}, {"frequency_cm-1": 262, "symmetry": "B3u", "allowed_in": "infrared", "gruneisen_parameter": 0.83, "slope_cm-1_per_GPa": 2.5, "kinetic_energy_and_motion": "O 97%"}, {"frequency_cm-1": 274, "symmetry": "Au", "allowed_in": "neither Raman nor infrared", "gruneisen_parameter": 0.4, "slope_cm-1_per_GPa": 1.2, "kinetic_energy_and_motion": "O 99%"}, {"frequency_cm-1": 278, "symmetry": "B1u", "allowed_in": "infrared", "gruneisen_parameter": 0.7, "slope_cm-1_per_GPa": 2.2, "kinetic_energy_and_motion": "O 96%"}, {"frequency_cm-1": 280, "symmetry": "B2u", "allowed_in": "infrared", "gruneisen_parameter": 0.54, "slope_cm-1_per_GPa": 1.7, "kinetic_energy_and_motion": "O 100%"}, {"frequency_cm-1": 295, "symmetry": "B1u", "allowed_in": "infrared", "gruneisen_parameter": 0.42, "slope_cm-1_per_GPa": 1.4, "kinetic_energy_and_motion": "O 78%"}, {"frequency_cm-1": 300, "symmetry": "B3u", "allowed_in": "infrared", "gruneisen_parameter": 0.54, "slope_cm-1_per_GPa": 1.8, "kinetic_energy_and_motion": "O 74%, W 22%"}, {"frequency_cm-1": 315, "symmetry": "Ag", "allowed_in": "Raman", "gruneisen_parameter": 0.64, "slope_cm-1_per_GPa": 2.3, "kinetic_energy_and_motion": "O 95%"}, {"frequency_cm-1": 320, "symmetry": "B1g", "allowed_in": "Raman", "gruneisen_parameter": 0.27, "slope_cm-1_per_GPa": 1.0, "kinetic_energy_and_motion": "O 75%, W 23%"}, {"frequency_cm-1": 328, "symmetry": "B3g", "allowed_in": "Raman", "gruneisen_parameter": 0.49, "slope_cm-1_per_GPa": 1.8, "kinetic_energy_and_motion": "O 79%, W 20%"}, {"frequency_cm-1": 330, "symmetry": "B2g", "allowed_in": "Raman", "gruneisen_parameter": 0.62, "slope_cm-1_per_GPa": 2.3, "kinetic_energy_and_motion": "O 97%"}, {"frequency_cm-1": 356, "symmetry": "B1u", "allowed_in": "infrared", "gruneisen_parameter": 0.04, "slope_cm-1_per_GPa": 0.2, "kinetic_energy_and_motion": "O 76%, W 23%"}, {"frequency_cm-1": 358, "symmetry": "B3g", "allowed_in": "Raman", "gruneisen_parameter": 0.41, "slope_cm-1_per_GPa": 1.6, "kinetic_energy_and_motion": "O 100%"}, {"frequency_cm-1": 364, "symmetry": "B1g", "allowed_in": "Raman", "gruneisen_parameter": 0.51, "slope_cm-1_per_GPa": 2.1, "kinetic_energy_and_motion": "O 100%"}, {"frequency_cm-1": 392, "symmetry": "B3u", "allowed_in": "infrared", "gruneisen_parameter": 0.27, "slope_cm-1_per_GPa": 1.2, "kinetic_energy_and_motion": "O 94%"}, {"frequency_cm-1": 396, "symmetry": "Ag", "allowed_in": "Raman", "gruneisen_parameter": 0.33, "slope_cm-1_per_GPa": 1.4, "kinetic_energy_and_motion": "O 92%"}, {"frequency_cm-1": 408, "symmetry": "B2g", "allowed_in": "Raman", "gruneisen_parameter": 0.3, "slope_cm-1_per_GPa": 1.4, "kinetic_energy_and_motion": "O 92%"}, {"frequency_cm-1": 411, "symmetry": "Ag", "allowed_in": "Raman", "gruneisen_parameter": 0.41, "slope_cm-1_per_GPa": 1.9, "kinetic_energy_and_motion": "O 95%"}, {"frequency_cm-1": 429, "symmetry": "Au", "allowed_in": "neither Raman nor infrared", "gruneisen_parameter": 0.47, "slope_cm-1_per_GPa": 2.3, "kinetic_energy_and_motion": "O 100%"}, {"frequency_cm-1": 432, "symmetry": "B2u", "allowed_in": "infrared", "gruneisen_parameter": 0.46, "slope_cm-1_per_GPa": 2.2, "kinetic_energy_and_motion": "O 100%"}, {"frequency_cm-1": 435, "symmetry": "B2g", "allowed_in": "Raman", "gruneisen_parameter": 0.43, "slope_cm-1_per_GPa": 2.1, "kinetic_energy_and_motion": "O 96%"}, {"frequency_cm-1": 438, "symmetry": "B3u", "allowed_in": "infrared", "gruneisen_parameter": 0.52, "slope_cm-1_per_GPa": 2.6, "kinetic_energy_and_motion": "O 100%"}, {"frequency_cm-1": 449, "symmetry": "B1u", "allowed_in": "infrared", "gruneisen_parameter": 0.58, "slope_cm-1_per_GPa": 2.9, "kinetic_energy_and_motion": "O 99%"}, {"frequency_cm-1": 450, "symmetry": "B1u", "allowed_in": "infrared", "gruneisen_parameter": 0.42, "slope_cm-1_per_GPa": 2.1, "kinetic_energy_and_motion": "O 97%"}, {"frequency_cm-1": 453, "symmetry": "B3u", "allowed_in": "infrared", "gruneisen_parameter": 0.53, "slope_cm-1_per_GPa": 2.7, "kinetic_energy_and_motion": "O 97%"}, {"frequency_cm-1": 519, "symmetry": "B2u", "allowed_in": "infrared", "gruneisen_parameter": 1.14, "slope_cm-1_per_GPa": 6.6, "kinetic_energy_and_motion": "O 99%; stretches W–O"}, {"frequency_cm-1": 521, "symmetry": "Au", "allowed_in": "neither Raman nor infrared", "gruneisen_parameter": 1.14, "slope_cm-1_per_GPa": 6.7, "kinetic_energy_and_motion": "O 99%; stretches W–O"}, {"frequency_cm-1": 524, "symmetry": "B1u", "allowed_in": "infrared", "gruneisen_parameter": 1.06, "slope_cm-1_per_GPa": 6.2, "kinetic_energy_and_motion": "O 99%; stretches W–O"}, {"frequency_cm-1": 533, "symmetry": "B3u", "allowed_in": "infrared", "gruneisen_parameter": 1.08, "slope_cm-1_per_GPa": 6.5, "kinetic_energy_and_motion": "O 100%; stretches W–O"}, {"frequency_cm-1": 542, "symmetry": "B2g", "allowed_in": "Raman", "gruneisen_parameter": 0.83, "slope_cm-1_per_GPa": 5.0, "kinetic_energy_and_motion": "O 94%; stretches W–O"}, {"frequency_cm-1": 552, "symmetry": "Ag", "allowed_in": "Raman", "gruneisen_parameter": 0.83, "slope_cm-1_per_GPa": 5.1, "kinetic_energy_and_motion": "O 94%; stretches W–O"}, {"frequency_cm-1": 575, "symmetry": "B1u", "allowed_in": "infrared", "gruneisen_parameter": 0.92, "slope_cm-1_per_GPa": 6.0, "kinetic_energy_and_motion": "O 96%; stretches W–O"}, {"frequency_cm-1": 664, "symmetry": "Ag", "allowed_in": "Raman", "gruneisen_parameter": 0.5, "slope_cm-1_per_GPa": 3.7, "kinetic_energy_and_motion": "O 94%; stretches W–O"}, {"frequency_cm-1": 670, "symmetry": "B3u", "allowed_in": "infrared", "gruneisen_parameter": 0.5, "slope_cm-1_per_GPa": 3.7, "kinetic_energy_and_motion": "O 92%; stretches W–O"}, {"frequency_cm-1": 675, "symmetry": "B2u", "allowed_in": "infrared", "gruneisen_parameter": 0.48, "slope_cm-1_per_GPa": 3.6, "kinetic_energy_and_motion": "O 93%; stretches W–O"}, {"frequency_cm-1": 678, "symmetry": "Au", "allowed_in": "neither Raman nor infrared", "gruneisen_parameter": 0.5, "slope_cm-1_per_GPa": 3.8, "kinetic_energy_and_motion": "O 93%; stretches W–O"}, {"frequency_cm-1": 680, "symmetry": "B1g", "allowed_in": "Raman", "gruneisen_parameter": 0.41, "slope_cm-1_per_GPa": 3.2, "kinetic_energy_and_motion": "O 92%; stretches W–O"}, {"frequency_cm-1": 683, "symmetry": "B3g", "allowed_in": "Raman", "gruneisen_parameter": 0.44, "slope_cm-1_per_GPa": 3.4, "kinetic_energy_and_motion": "O 92%; stretches W–O"}, {"frequency_cm-1": 689, "symmetry": "B3u", "allowed_in": "infrared", "gruneisen_parameter": 0.78, "slope_cm-1_per_GPa": 6.0, "kinetic_energy_and_motion": "O 93%; stretches W–O"}, {"frequency_cm-1": 702, "symmetry": "B1u", "allowed_in": "infrared", "gruneisen_parameter": 0.55, "slope_cm-1_per_GPa": 4.3, "kinetic_energy_and_motion": "O 94%; stretches W–O"}, {"frequency_cm-1": 714, "symmetry": "B2g", "allowed_in": "Raman", "gruneisen_parameter": 0.47, "slope_cm-1_per_GPa": 3.7, "kinetic_energy_and_motion": "O 93%; stretches W–O"}, {"frequency_cm-1": 821, "symmetry": "Ag", "allowed_in": "Raman", "gruneisen_parameter": 0.38, "slope_cm-1_per_GPa": 3.5, "kinetic_energy_and_motion": "O 98%; stretches W–O"}, {"frequency_cm-1": 827, "symmetry": "B2g", "allowed_in": "Raman", "gruneisen_parameter": 0.41, "slope_cm-1_per_GPa": 3.8, "kinetic_energy_and_motion": "O 98%; stretches W–O"}, {"frequency_cm-1": 838, "symmetry": "B1u", "allowed_in": "infrared", "gruneisen_parameter": 0.53, "slope_cm-1_per_GPa": 5.0, "kinetic_energy_and_motion": "O 100%; stretches W–O"}, {"frequency_cm-1": 842, "symmetry": "B3u", "allowed_in": "infrared", "gruneisen_parameter": 0.5, "slope_cm-1_per_GPa": 4.8, "kinetic_energy_and_motion": "O 99%; stretches W–O"}], "bulk_modulus_GPa": 89, "percent_change_of_axes_for_1_percent_of_volume": {"a": 0.44, "b": 0.28, "c": 0.28}}, "ground_state": {"method": "r²SCAN", "program": "dft", "energy_above_hull_meV_per_atom": 0, "magnetic_order": "none"}, "notes_on_the_results": {"notes": ["The line at 35 cm⁻¹ would turn imaginary within the range of volume, so its slope holds only close to the relaxed crystal.", "A separate calculation of its harmonic spectrum, by frozen waves, found no imaginary mode at its own wavevectors."]}, "run_times": {"this_property": ["r²SCAN relaxation in a fixed cell, 8 runs (32 atoms, 80 k-points): from 23 s (3 steps) to 60 s (5 steps) on 16 vCPUs (AMD EPYC), summing to 4.8 min.", "r²SCAN DFPT Γ-point phonons with their ground state, 3 runs (32 atoms, 16 k-points): 80 to 87 s each on 16 vCPUs (AMD EPYC), summing to 4.2 min.", "Together these used 2.4 vCPU-hours."]}}